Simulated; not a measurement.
{"formula": "HfCoIrGa", "space_group": "F-43m", "property": "plasma frequency and Fermi velocity", "method": {"name": "r²SCAN", "program": "The DFT code and BoltzTraP2 26.3.1", "known_error": "In our tests on 28 metals, its plasma frequencies missed the measured ones by 13% in the median and were mostly too high, most of all in the magnets Fe and FeSn, at 1.7 and 2.6 times the measured."}, "notes": ["BoltzTraP2 interpolated the bands from 168 irreducible k-points. The sums over the Fermi surface are at 300 K, without spin–orbit coupling, averaged over magnetic domains. The plasma frequency is Drude's, unscreened. All electrons are taken to have one mean free path λ, which isn't calculated. Correlations that make electrons heavier are left out.", "These are the figures of the magnetic order that is given, and can change much with that order.", "The remaining notes are on the crystal's structure and ground state.", "r²SCAN can give a metal moments that are too large, or that the real one lacks, and can choose the wrong order."], "values": {"plasma_frequency_eV": 3.43, "rms_fermi_velocity_1e5_m_per_s": 4.91, "resistivity_times_mean_free_path_1e-16_ohm_m2": 21.8}, "structure": {"cell": {"a": 6.192}, "sites": [["Hf", "4a", 0, 0, 0], ["Co", "4c", 0.25, 0.25, 0.25], ["Ir", "4d", 0.75, 0.75, 0.75], ["Ga", "4b", 0.5, 0.5, 0.5]], "relaxed_in": "r²SCAN", "starting_structure": "a calculated one from the Alexandria database"}, "ground_state": {"method": "r²SCAN", "program": "dft", "energy_above_hull_meV_per_atom": 0, "magnetic_order": "antiferromagnetic"}, "notes_on_the_results": {"notes": ["On their own k-mesh, these sums have 0.28 states per eV and atom at the Fermi level."]}, "run_times": {"this_property": ["r²SCAN single point with band energies, 3 runs (8 atoms, 720 k-points, spin-polarised): from 28 s (bands at 75 k-points) to 51 s (bands at 320 k-points) on 16 vCPUs (AMD EPYC), summing to 1.8 min.", "BoltzTraP2, band interpolation and Boltzmann transport, 2 runs (8 atoms, 6 bands): 8 s (75 irreducible k-points) and 9 s (168 irreducible k-points) on 4 vCPUs (Intel Xeon).", "Together these used 30 vCPU-minutes."]}}